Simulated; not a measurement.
{"material": "amorphous SiO₂/largely crystalline HfO₂ with an oxide layer of 75% Nd and 25% Mo", "family": "dipole layers between amorphous silica and largely crystalline hafnia", "design": {"dopant": "Nd", "codopant": "Mo", "share": 25}, "added_cations_1e14_per_cm2": {"Mo": 1.81, "Nd": 5.44}, "method": "Learned potentials made this structure. NEP89 quenched the two films, and PET-MAD relaxed them, and then, with every mass set to 25 u, melted the middle of the stack at 5000 K, held it at 3200 K for 4.5 ps, cooled it to 1400 K in 9 ps and then to 100 K, and relaxed it. r²SCAN in our DFT code at 500 eV (PAW, Γ point, dipole correction) then relaxed it for up to 12 steps, towards 0.12 eV/Å. Atoms tagged 0 stayed where the potentials put them, and those tagged 2 moved as one body. The undoped stacks' and crystalline oxides' values were calculated beforehand in our DFT code, with the same PAW files. A threshold shift is the vacuum step of a blank, which is the same stack with a layer of HfO₂, less this stack's. The learned potential is poor for open 4f shells, so it melted La in place of Nd, and only the DFT relaxation tells the two apart. There Nd is trivalent, with its 4f electrons held in the core, so their levels are left out of the gap.", "check_against_measurements": "This method missed its check: for six elements, differences between mean shifts were 0.32 V off, where 0.25 was allowed and predicting no change gives 0.44. That supports a large change's direction, and not its size. The other quantities are unchecked. No measured shift was compared for Mo. No measured shift was compared for Nd.", "limits": "There is no silicon channel, gate metal or fixed charge, and the layer was put at the interface by hand. The potentials have no explicit long-range electrostatics. PET-MAD's energies favour large dipoles more than r²SCAN's do, so it probably exaggerates differences between layers. The slab's free faces can set its gap. The melt's height is fixed by an assumed volume for each oxide, which the added thickness mostly repeats.", "note": "This is one small glass. Its step scatters from glass to glass by 0.6 to 1.2 V, depending on the layer, so only the mean of many is a prediction. A state's shares are as our DFT code divides it among the atoms, and another division would give other shares.", "caution": "Some of these results are doubtful; see the notes after them.", "zero_of_the_shifts": "The blank only adds HfO₂ to HfO₂, which should shift nothing, yet its vacuum step lies 0.26 ± 0.05 V from that of the stack with no layer, for an unknown cause. So the zero of these shifts is unsure by about that much, and those from the blank were mostly more negative than the measured ones.", "threshold_shift_of_all_cells_V": {"mean": -0.444, "standard_error": 0.076, "cells": 126, "mean_from_the_stack_with_no_layer": -0.181}, "left_out_of_the_mean_because": "the gap was under 0.2 eV", "r2SCAN": {"vacuum_step_hafnia_less_silica_eV": 0.733, "slab_gap_eV": 0.061, "highest_filled_state_shares": {"O": 0.94, "Si": 0.0, "Hf": 0.04, "Nd": 0.02, "Mo": 0.0}, "lowest_empty_state_shares": {"O": 0.37, "Si": 0.02, "Hf": 0.0, "Nd": 0.0, "Mo": 0.6}, "threshold_shift_V": -2.15, "largest_force_left_eV_per_angstrom": 1.497, "dopants": {"Mo": {"effective_coordination_number": 4.0, "oxygen_bond_angstrom": 1.797, "share_of_its_oxygens_on_Si": 0.44, "share_of_its_oxygens_on_Hf": 0.22}, "Nd": {"effective_coordination_number": 5.29, "oxygen_bond_angstrom": 2.391, "share_of_its_oxygens_on_Si": 0.38, "share_of_its_oxygens_on_Hf": 0.62}}, "Si_O_Si_bridges": 40, "oxygens_on_one_Si": 16, "O_O_bonds": 0}, "structure_from_the_learned_potentials": {"cell_angstrom": [10.5, 10.5, 30.0], "elements": "O O O O O O Si O O O O O Si Si O O Si O O Si O O Si Si O O O Si O Si Si O O O O O Si O O O Si O O Si Si Si O Si Si Si Si Si O O Si Si O O O O O Si O O Si O O O O O O O Hf O Hf Hf O Hf Hf Hf O Hf O O O O O O O Hf Hf O Hf Hf O O O O Hf O O O Hf O O O O Hf O O O O O Hf O O O Hf Hf Hf O Hf O O O Hf Hf O O O O O O O O O O Hf Hf O O O Hf O O O O O Nd Nd O O O Nd O O Nd O O O O Nd Mo O Nd O Mo", "tags": "11011101000011110100001111110101011001101010001011111001111110011000000121112121222212212121211121221121211211122111211112222122112212222121112211111111111111111111111", "positions_angstrom": [[10.156, 3.097, 10.903], [4.716, 3.78, 12.525], [5.738, 10.232, 6.348], [7.161, 2.244, 18.953], [2.149, 1.586, 9.605], [3.436, 0.51, 13.157], [6.43, 6.566, 7.577], [0.166, 3.228, 13.445], [1.25, 0.537, 7.462], [0.655, 1.933, 5.341], [3.642, 8.702, 6.787], [6.142, 5.999, 9.098], [3.534, 0.654, 17.547], [4.792, 6.305, 9.936], [10.062, 1.203, 9.068], [5.298, 9.17, 12.658], [0.728, 7.141, 7.978], [4.346, 2.575, 10.141], [9.621, 7.134, 5.431], [8.644, 1.46, 8.316], [10.139, 5.967, 7.735], [3.02, 0.403, 5.668], [3.794, 3.708, 11.204], [7.525, 0.297, 13.37], [8.197, 9.744, 12.271], [7.686, 3.929, 11.651], [9.337, 7.608, 10.981], [0.644, 3.819, 11.971], [0.461, 9.756, 5.236], [4.408, 7.856, 12.457], [0.999, 1.764, 8.498], [3.863, 5.052, 10.292], [2.16, 6.698, 7.325], [0.822, 6.968, 9.599], [1.725, 5.608, 17.393], [4.944, 6.432, 6.862], [1.363, 0.512, 5.845], [8.036, 2.67, 9.283], [0.393, 5.443, 11.785], [7.773, 0.113, 8.09], [3.733, 1.165, 9.615], [8.379, 9.39, 5.919], [2.862, 8.349, 12.274], [7.14, 9.61, 6.976], [4.124, 10.233, 6.726], [3.674, 7.267, 7.497], [6.094, 1.011, 12.773], [10.28, 2.947, 6.326], [9.066, 8.378, 12.358], [10.173, 6.27, 10.544], [10.145, 1.727, 13.951], [8.678, 3.688, 10.418], [5.327, 4.82, 17.861], [0.056, 8.493, 7.382], [9.87, 8.713, 5.929], [4.781, 0.148, 12.288], [10.463, 8.915, 16.112], [4.289, 0.13, 10.74], [2.228, 3.514, 11.704], [9.114, 5.205, 9.907], [7.254, 10.169, 14.809], [9.252, 5.818, 6.379], [8.962, 2.128, 6.864], [5.201, 7.0, 11.326], [4.219, 6.339, 15.165], [9.746, 4.379, 5.735], [3.961, 7.389, 9.092], [6.796, 8.162, 7.64], [7.65, 5.815, 6.784], [4.055, 0.388, 8.219], [0.745, 3.134, 7.641], [0.717, 0.709, 13.216], [5.211, 6.661, 23.234], [8.84, 3.925, 20.909], [4.909, 5.58, 19.613], [8.98, 5.415, 19.558], [5.21, 2.777, 24.707], [7.108, 7.942, 20.402], [3.46, 4.073, 24.337], [0.057, 0.094, 17.325], [1.711, 2.778, 24.71], [6.962, 9.324, 24.335], [10.461, 0.294, 22.949], [6.961, 2.824, 22.753], [4.984, 4.911, 15.158], [5.213, 8.029, 24.705], [5.21, 10.47, 24.759], [6.376, 9.702, 19.617], [3.459, 2.822, 22.752], [1.687, 5.715, 19.502], [3.461, 9.324, 24.335], [1.507, 6.748, 21.157], [6.958, 4.073, 24.337], [10.36, 2.548, 20.544], [10.462, 6.82, 19.059], [0.284, 4.222, 19.497], [3.461, 0.296, 22.945], [4.596, 1.223, 16.437], [8.709, 6.66, 23.235], [10.464, 8.074, 22.749], [7.394, 4.294, 15.347], [5.063, 4.052, 20.959], [10.461, 9.321, 24.336], [4.001, 9.594, 17.864], [3.462, 5.546, 22.948], [4.967, 7.243, 16.29], [8.626, 1.48, 21.128], [1.71, 6.66, 23.233], [8.324, 7.312, 13.341], [10.082, 1.436, 15.541], [8.759, 6.85, 21.056], [8.711, 8.028, 24.706], [8.71, 10.47, 24.764], [9.432, 7.633, 15.074], [5.25, 1.527, 21.147], [7.762, 7.341, 16.016], [10.462, 2.821, 22.755], [6.707, 5.703, 16.812], [8.0, 0.42, 19.478], [3.603, 2.602, 20.591], [3.115, 4.35, 19.646], [5.212, 1.41, 23.234], [3.462, 8.073, 22.75], [1.71, 5.219, 24.76], [5.21, 5.22, 24.762], [6.903, 3.227, 20.718], [1.711, 1.41, 23.237], [8.712, 2.779, 24.71], [6.948, 5.164, 20.002], [2.329, 3.723, 15.132], [8.707, 5.219, 24.763], [6.959, 5.546, 22.947], [0.712, 9.277, 18.628], [6.964, 8.074, 22.75], [1.71, 8.028, 24.704], [6.963, 0.298, 22.947], [1.712, 10.469, 24.762], [0.164, 8.36, 20.524], [10.46, 4.074, 24.339], [1.686, 9.495, 21.011], [5.288, 7.163, 20.999], [8.841, 9.275, 20.344], [8.713, 1.411, 23.238], [10.458, 5.546, 22.949], [10.5, 8.63, 13.195], [10.498, 5.975, 15.025], [4.712, 6.897, 13.703], [3.548, 1.432, 18.955], [8.303, 2.697, 16.82], [2.307, 8.103, 17.151], [2.631, 6.451, 15.247], [0.034, 3.756, 16.556], [6.83, 7.236, 18.526], [3.739, 9.242, 20.55], [8.612, 1.536, 13.409], [8.352, 0.0, 17.522], [4.275, 2.636, 14.669], [1.714, 1.93, 21.092], [8.322, 4.872, 17.728], [9.974, 1.471, 18.827], [2.239, 9.256, 14.832], [6.364, 9.21, 16.883], [1.169, 4.85, 15.883], [2.018, 0.534, 16.938], [6.763, 5.136, 13.235], [3.299, 7.016, 19.068], [1.816, 9.681, 13.282]]}, "structure_after_r2SCAN": {"cell_angstrom": [10.5, 10.5, 30.0], "elements": "O O O O O O Si O O O O O Si Si O O Si O O Si O O Si Si O O O Si O Si Si O O O O O Si O O O Si O O Si Si Si O Si Si Si Si Si O O Si Si O O O O O Si O O Si O O O O O O O Hf O Hf Hf O Hf Hf Hf O Hf O O O O O O O Hf Hf O Hf Hf O O O O Hf O O O Hf O O O O Hf O O O O O Hf O O O Hf Hf Hf O Hf O O O Hf Hf O O O O O O O O O O Hf Hf O O O Hf O O O O O Nd Nd O O O Nd O O Nd O O O O Nd Mo O Nd O Mo", "tags": "11011101000011110100001111110101011001101010001011111001111110011000000121112121222212212121211121221121211211122111211112222122112212222121112211111111111111111111111", "positions_angstrom": [[10.115, 3.116, 10.89], [4.63, 3.574, 12.596], [5.738, 10.232, 6.348], [6.867, 2.497, 18.94], [2.138, 1.528, 9.616], [3.424, 0.663, 13.064], [6.43, 6.566, 7.577], [0.052, 3.377, 13.408], [1.25, 0.537, 7.462], [0.655, 1.933, 5.341], [3.642, 8.702, 6.787], [6.142, 5.999, 9.098], [3.229, 0.91, 17.509], [4.852, 6.399, 9.99], [10.065, 1.201, 9.06], [5.228, 9.262, 12.898], [0.728, 7.141, 7.978], [4.258, 2.68, 10.044], [9.621, 7.134, 5.431], [8.644, 1.46, 8.316], [10.139, 5.967, 7.735], [3.02, 0.403, 5.668], [3.761, 3.704, 11.237], [7.707, 0.279, 13.125], [8.288, 9.862, 11.893], [7.629, 4.033, 11.625], [9.3, 7.581, 10.859], [0.592, 3.868, 11.942], [0.461, 9.756, 5.236], [4.377, 7.988, 12.415], [0.999, 1.764, 8.498], [4.001, 5.166, 10.565], [2.16, 6.698, 7.325], [0.838, 6.963, 9.587], [1.31, 6.082, 17.36], [4.944, 6.432, 6.862], [1.363, 0.512, 5.845], [8.017, 2.654, 9.289], [0.378, 5.481, 11.734], [7.773, 0.113, 8.09], [3.749, 1.186, 9.619], [8.379, 9.39, 5.919], [2.878, 8.597, 12.133], [7.14, 9.61, 6.976], [4.124, 10.233, 6.726], [3.674, 7.267, 7.497], [6.23, 0.984, 12.782], [10.28, 2.947, 6.326], [9.172, 8.508, 12.167], [10.151, 6.255, 10.481], [10.081, 1.949, 14.065], [8.63, 3.703, 10.419], [4.996, 5.05, 17.859], [0.056, 8.493, 7.382], [9.87, 8.713, 5.929], [4.838, 0.248, 12.346], [10.309, 9.234, 16.0], [4.435, 0.239, 10.757], [2.186, 3.534, 11.705], [9.107, 5.185, 9.837], [7.769, 9.89, 14.486], [9.252, 5.818, 6.379], [8.962, 2.128, 6.864], [5.299, 7.315, 11.244], [3.92, 6.464, 15.078], [9.746, 4.379, 5.735], [3.961, 7.389, 9.092], [6.796, 8.162, 7.64], [7.65, 5.815, 6.784], [4.055, 0.388, 8.219], [0.745, 3.134, 7.641], [0.859, 0.942, 13.627], [4.901, 6.913, 23.226], [8.509, 4.153, 20.923], [4.613, 5.875, 19.59], [8.667, 5.643, 19.6], [4.9, 3.029, 24.7], [6.776, 8.184, 20.493], [3.15, 4.325, 24.33], [-0.23, 0.333, 17.344], [1.401, 3.03, 24.702], [6.652, 9.576, 24.327], [10.151, 0.546, 22.941], [6.65, 3.076, 22.745], [4.59, 4.986, 15.144], [4.903, 8.282, 24.697], [4.9, 10.722, 24.752], [6.052, 9.915, 19.556], [3.148, 3.075, 22.745], [1.368, 5.993, 19.45], [3.15, 9.576, 24.327], [1.225, 7.019, 21.123], [6.648, 4.326, 24.33], [10.044, 2.81, 20.56], [10.084, 7.066, 19.11], [-0.021, 4.476, 19.512], [3.15, 0.548, 22.938], [4.235, 1.5, 16.368], [8.398, 6.912, 23.228], [10.154, 8.326, 22.741], [7.097, 4.446, 15.349], [4.733, 4.334, 20.933], [10.151, 9.573, 24.328], [3.693, 9.837, 17.808], [3.152, 5.798, 22.94], [4.756, 7.401, 16.112], [8.328, 1.701, 21.111], [1.4, 6.912, 23.225], [8.448, 7.604, 13.284], [9.812, 1.797, 15.644], [8.42, 7.097, 21.072], [8.401, 8.281, 24.698], [8.4, 10.722, 24.756], [8.849, 8.198, 15.154], [4.972, 1.83, 21.111], [7.442, 7.568, 16.236], [10.151, 3.073, 22.748], [6.384, 5.843, 16.784], [7.679, 0.675, 19.471], [3.29, 2.877, 20.574], [2.793, 4.638, 19.611], [4.902, 1.662, 23.227], [3.152, 8.325, 22.743], [1.4, 5.471, 24.753], [4.9, 5.472, 24.754], [6.554, 3.484, 20.723], [1.4, 1.662, 23.229], [8.402, 3.031, 24.702], [6.628, 5.449, 20.039], [1.845, 4.167, 15.086], [8.397, 5.471, 24.756], [6.649, 5.798, 22.94], [0.455, 9.486, 18.59], [6.654, 8.326, 22.742], [1.4, 8.28, 24.696], [6.653, 0.55, 22.939], [1.401, 10.721, 24.755], [-0.164, 8.608, 20.545], [10.149, 4.326, 24.331], [1.312, 9.794, 21.015], [4.937, 7.436, 21.027], [8.493, 9.508, 20.338], [8.402, 1.663, 23.23], [10.148, 5.798, 22.942], [10.695, 8.962, 12.732], [10.166, 6.524, 14.998], [4.418, 6.783, 13.506], [3.245, 1.685, 18.914], [8.121, 2.965, 16.944], [1.954, 8.407, 17.046], [2.357, 6.744, 15.196], [-0.423, 4.251, 16.498], [6.281, 7.455, 18.597], [3.348, 9.297, 20.523], [8.719, 1.537, 13.262], [7.996, 0.188, 17.495], [3.566, 2.871, 14.706], [1.406, 2.21, 21.068], [7.937, 5.099, 17.79], [9.623, 1.741, 18.788], [2.25, 9.332, 14.681], [6.01, 9.25, 17.235], [0.711, 5.356, 15.828], [1.732, 0.755, 16.857], [6.425, 4.98, 13.262], [2.982, 7.347, 19.023], [1.77, 9.84, 13.174]]}, "notes_on_the_results": {"known_limit": "Where our DFT code holds a lanthanide's 4f shell in the core, it uses pslibrary's PAW files with an added f projector. That projector was set by agreement with VASP, so a repeat in VASP isn't wholly independent. "}, "run_times": ["melt and quench of 2 cells with the learned potential PET-MAD, 64 runs (167 atoms): 3,159 to 6,174 s each on 4 vCPUs (AMD EPYC).", "r²SCAN relaxation in our DFT code, 128 runs (167 atoms): 173 to 892 s each on 16 vCPUs (AMD EPYC, Intel Xeon).", "HSE06 single point in our DFT code, 4 runs (167 atoms): 528 to 905 s each on 16 vCPUs (AMD EPYC)."]}